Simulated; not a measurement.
{"formula": "LiPtGa2", "space_group": "Fm-3m", "property": "orbital make-up of the electronic states", "method": {"name": "r²SCAN, with Löwdin's projections of the states", "program": "our DFT code", "known_error": "In our tests on 61 crystals, our DFT code and VASP agreed within 0.05 eV on a centre and 1 point on a share nine times in ten, but another choice of orbitals often changes a share by 10 to 60% of itself, and typically moves a centre by 0.1 eV, or by 0.3 for an early metal's d and 0.7 for a metal's p."}, "notes": ["Our DFT code projects the states on free atoms' orbitals, made orthogonal by Löwdin's method, and our own script averages over energy, so counts and shares are approximate.", "A shell's centre is the mean energy of the middle 80% of its filled states, over all its element's atoms, and its marks are the means around their 10% and 90% points. Its count includes its share of the bonds, so a formally empty shell has one too.", "Energies are from the Fermi level, and states are counted down to −12 eV, or −17 for Ga 4s and Ga 4p. A shell may have gaps between its marks, so its centre is a mean and needn't be a level. Weight in a distant band can pull a mark far out, and the centre too.", "Densities of states are of both spins, and are converged to about 5%, except beside narrow peaks and in dips. Those at the Fermi level are averaged over about 0.1 eV, so beside a steep edge they take in its tail.", "The rest of the states lies in shells that aren't named, such as most elements' outer s, or in no orbital, as between the atoms. Most metals' empty p shells aren't projected on, so their neighbours' counts and shares take in part of that weight.", "These states are calculated without spin–orbit coupling, which would split Pt 5d."], "values": {"filled_shells": {"Pt 5d": {"electrons_per_atom": 9.0, "centre_eV": -4.1, "lower_mark_eV": -6.0, "upper_mark_eV": -2.3}, "Ga 4s": {"electrons_per_atom": 1.1, "centre_eV": -7.15, "lower_mark_eV": -10.0, "upper_mark_eV": -1.7}, "Ga 4p": {"electrons_per_atom": 2.3, "centre_eV": -4.05, "lower_mark_eV": -8.4, "upper_mark_eV": -0.7}}, "states_at_the_fermi_level_per_eV_per_atom": 0.21, "mean_states_per_eV_per_atom_in_ranges_from_the_fermi_level": {"−1.5 to 0 eV": 0.3, "−0.3 to 0 eV": 0.24, "0 to 0.3 eV": 0.2, "0 to 1.5 eV": 0.19}, "shares_at_the_fermi_level_percent": {"Ga 4p": 65, "Pt 5d": 17, "Ga 4s": 9, "the rest": 9}, "states_at_the_fermi_level_per_eV_per_atom_of_its_element": {"Pt 5d": 0.15, "Ga 4s": 0.041, "Ga 4p": 0.28}}, "structure": {"cell": {"a": 6.103}, "sites": [["Li", "4a", 0, 0, 0], ["Pt", "4b", 0.5, 0.5, 0.5], ["Ga", "8c", 0.25, 0.25, 0.25]], "relaxed_in": "r²SCAN", "starting_structure": "a measured one from the Crystallography Open Database"}, "ground_state": {"method": "r²SCAN", "program": "our DFT code", "energy_above_hull_meV_per_atom": 14, "magnetic_order": "none"}, "notes_on_the_results": {"notes": ["Within 1.5 eV of the Fermi level the density of states, per eV and atom and averaged over about 0.1 eV, is highest (0.35) at −1.45 eV. Within 1.5 eV of the Fermi level it is lowest (0.16) at +0.65 eV."]}, "run_times": {"this_property": ["Our DFT code, r²SCAN single point with density of states (4 atoms, 10×10×10 k-mesh, 19×19×19 k-mesh for the density of states): 11 s on 4 vCPUs (AMD EPYC)."]}}